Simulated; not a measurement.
{"formula": "Sr2La6Cu3TiO16", "space_group": "Cmmm", "property": "band gap and magnetic moments under pressure", "method": {"name": "r²SCAN, from cells of slightly less and more volume with the shape and atoms relaxed, at 0 K", "program": "dft", "known_error": "In our tests of r²SCAN on nine mostly stiff crystals without moments, the gap's dE/d ln V was on average 1.0 eV from the measured one and its dE/dP 7 meV per GPa, though a soft crystal's error per GPa can be many times that, and those tests say nothing of a magnet's slopes."}, "notes": ["The remaining notes are on the crystal's structure and ground state.", "r²SCAN can choose the wrong magnetic order, or give one to a crystal that really has none."], "caution": "Some of these results are doubtful; see the notes after them.", "structure": {"cell": {"a": 5.382, "b": 13.106, "c": 10.77}, "sites": [["Sr", "4i", 0, 0.1434, 0], ["La", "4j", 0, 0.1387, 0.5], ["La", "8n", 0, 0.36, 0.2559], ["Cu", "2c", 0.5, 0, 0.5], ["Cu", "4k", 0, 0, 0.2489], ["Ti", "2b", 0.5, 0, 0], ["O", "4i", 0, 0.3424, 0], ["O", "4j", 0, 0.3169, 0.5], ["O", "8n", 0, 0.1854, 0.2592], ["O", "8o", 0.2493, 0, 0.3751], ["O", "8o", 0.2538, 0, 0.1263]], "relaxed_in": "r²SCAN", "starting_structure": "a calculated one from the Materials Project"}, "values": {"gap_slope_with_pressure_meV_per_GPa": -1.0, "gap_slope_with_log_volume_eV": 0.15, "least_direct_gap_slope_with_log_volume_eV": 0.15, "log_moment_slope_with_log_volume": 0.29, "hydrostatic_bulk_modulus_GPa": 150}, "ground_state": {"method": "r²SCAN", "program": "dft", "energy_above_hull_meV_per_atom": 26, "band_gap_eV": 1.1, "magnetic_order": "antiferromagnetic"}, "notes_on_the_results": {"notes": ["With 2% less and more volume (steps of 0.02 in ln V), and the shape and atoms relaxed, in the same magnetic order, the pressure changes by +3.14 and −2.85 GPa, which is a bulk modulus of 150 GPa. Each 1% of volume changes a by 0.35%, b by 0.34% and c by 0.31%.", "The r²SCAN gap changes by −3 meV when squeezed and by +3 meV when stretched, so dE/d ln V is 0.15 eV and dE/dP is −1.0 meV per GPa.", "The gap stays direct, so the least direct gap has nearly the same slope.", "The integral of the spin density's size, which is 0.09 μB per atom, changes by −0.60% when squeezed and by +0.55% when stretched, so d ln m/d ln V is 0.29.", "Its elastic constants didn't settle whether the structure is mechanically stable, and these results are for it with its symmetry kept.", "A slope of under 1 eV in the volume is within the method's error, so even its sign is unsure.", "The remaining notes are on the crystal's structure and ground state.", "Without a U, the gap in r²SCAN of a compound with moments on an open d shell can be several times too narrow."]}, "run_times": {"this_property": ["r²SCAN relaxation in a fixed cell, 6 runs (56 atoms, 81 k-points, spin-polarised): from 66 s (2 steps) to 3.2 min (5 steps) on 16 vCPUs, summing to 16 min.", "r²SCAN single point with band energies, 3 runs (56 atoms, 81 k-points, bands at 29 k-points, spin-polarised): 67 s to 3.0 min each on 16 vCPUs, summing to 5.4 min.", "Together these used 5.7 vCPU-hours."]}}